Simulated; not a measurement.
{"formula": "Mn3Co", "space_group": "Immm", "property": "plasma frequency and Fermi velocity", "method": {"name": "r²SCAN", "program": "The DFT code and BoltzTraP2 26.3.1", "known_error": "In our tests on 28 metals, its plasma frequencies missed the measured ones by 13% in the median and were mostly too high, most of all in the magnets Fe and FeSn, at 1.7 and 2.6 times the measured."}, "notes": ["BoltzTraP2 interpolated the bands from 336 irreducible k-points. The sums over the Fermi surface are at 300 K, without spin–orbit coupling. The plasma frequency is Drude's, unscreened. All electrons are taken to have one mean free path λ, which isn't calculated. Correlations that make electrons heavier are left out.", "These are the figures of the magnetic order that is given, and can change much with that order.", "The remaining notes are on the crystal's structure and ground state.", "r²SCAN puts the magnetic metals Cr, Fe and Co too low in energy beside many of their compounds, so one that has been made can seem unstable, most of all where that element is among its competing phases.", "r²SCAN can give a metal moments that are too large, or that the real one lacks, and can choose the wrong order.", "r²SCAN's large moments on Mn made several metals' volumes over 5% too large in our tests."], "caution": "The crystal's structure or ground state is in some doubt; see the notes after the results.", "values": {"plasma_frequency_eV": 3.08, "rms_fermi_velocity_1e5_m_per_s": 3.01, "resistivity_times_mean_free_path_1e-16_ohm_m2": 18.0, "lowest_plasma_frequency_eV": 2.7, "highest_plasma_frequency_eV": 3.54, "resistivity_times_mean_free_path_along_best_axis_1e-16_ohm_m2": 16.4, "resistivity_times_mean_free_path_along_worst_axis_1e-16_ohm_m2": 20.1}, "structure": {"cell": {"a": 3.097, "b": 4.117, "c": 8.114}, "sites": [["Mn", "2a", 0, 0, 0], ["Mn", "4j", 0.5, 0, 0.2535], ["Co", "2c", 0.5, 0.5, 0]], "relaxed_in": "r²SCAN", "starting_structure": "a calculated one from the Alexandria database"}, "ground_state": {"method": "r²SCAN", "program": "dft", "energy_above_hull_meV_per_atom": 46, "magnetic_order": "antiferromagnetic"}, "notes_on_the_results": {"notes": ["The plasma frequency is 3.54 eV along a, 2.95 along c and 2.70 along b, with a root mean square of 3.08. On their own k-mesh, these sums have 0.52 states per eV and atom at the Fermi level.", "The resistivity times λ is 16.4 × 10⁻¹⁶ Ω m² along c, 18.0 along a and 20.1 along b, with a harmonic mean of 18.0.", "The remaining notes are on the crystal's structure and ground state.", "The crystal's relaxation moved far from the starting structure.", "The crystal's relaxation began in space group Imm2 with 4 atoms in the primitive cell, and ended within 0.03 Å of the higher symmetry of space group Immm."]}, "run_times": {"this_property": ["r²SCAN single point with band energies, 3 runs (8 atoms, 864 k-points, spin-polarised): from 11 s (bands at 138 k-points) to 35 s (bands at 320 k-points) on 16 vCPUs, summing to 74 s.", "BoltzTraP2, band interpolation and Boltzmann transport, 2 runs (8 atoms, 10 bands): 5 s (138 irreducible k-points) and 6 s (336 irreducible k-points) on 4 vCPUs (Intel Xeon).", "Together these used 20 vCPU-minutes."]}}